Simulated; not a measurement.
{"formula": "Pb2Te3", "space_group": "C2/c", "property": "Seebeck coefficient against doping and temperature", "of": {"carriers": "electrons"}, "method": {"name": "Boltzmann equation at a constant relaxation time, on r²SCAN's bands with spin–orbit coupling and without rVV10", "program": "The DFT code and BoltzTraP2 26.3.1", "known_error": "In our tests on 18 doped crystals with gaps under 1 eV in r²SCAN, it missed 76 measured coefficients by 24 μV/K in the median, and nine in ten by under 100. Our checks add no k-points between the lines that a note describes, so a value can occasionally be off by several times what they show, above all where many bands cross near an edge, as in a supercell."}, "notes": ["Each mass is that of one parabolic band with as many electrons and the same conductivity or Seebeck coefficient. Those are of the electrons alone, and count the undoped crystal's own among them.", "The values without an axis are for grains of all orientations side by side. In so low a symmetry the axes are the conductivity's principal ones, which are found anew at each doping and temperature.", "While one sign of carrier conducts, the coefficient depends on how the relaxation time changes with energy, and not on its length. The second set of values has scattering in proportion to the density of states, which in doped crystals missed measurements by more, nearly always falling short, and sometimes had the wrong sign.", "The highest power factor is sought among the dopings of 10¹⁷ to 10²¹ per cm³ that give the coefficient the carriers' own sign, and leave the Fermi level within 0.5 eV of the gap.", "Doping only moves the Fermi level in the static crystal's bands, which is crude at 10²¹ per cm³. Phonon drag and polarons are left out, and whether the crystal can be so doped or so heated isn't calculated.", "The remaining notes are on the crystal's structure and ground state.", "The ground state's two gaps alone don't show whether spin–orbit coupling has inverted the bands.", "Without spin–orbit coupling, the gap in r²SCAN+rVV10 of a compound of Pb, Bi or Po can be far wider than the real one, as it is in PbTe and Bi₂Te₃.", "With spin–orbit coupling a gap in r²SCAN+rVV10 is usually too narrow, unless the bands are inverted, so it needn't be nearer the real one than the gap without."], "caution": "Some of these results are doubtful; see the notes after them.", "structure": {"cell": {"a": 10.851, "b": 6.929, "c": 9.531, "beta": 108.24}, "sites": [["Pb", "8f", 0.1175, 0.1962, 0.1204], ["Te", "4e", 0, 0.8515, 0.25], ["Te", "8f", 0.166, 0.4003, 0.4332]], "relaxed_in": "r²SCAN+rVV10", "starting_structure": "a calculated one from the Alexandria database"}, "values": {"net_doping_per_cm3": [1e+18, 1e+19, 1e+20, 1e+21], "seebeck_coefficient_microvolt_per_K": {"300 K": [-446, -259, -102, -33], "600 K": [-53, -246, -182, -65], "900 K": [2, -45, -198, -95]}, "seebeck_coefficient_with_scattering_by_density_of_states_microvolt_per_K": {"300 K": [-384, -198, -44, 19], "600 K": [-120, -216, -105, 1], "900 K": [-55, -82, -131, -22]}, "seebeck_coefficient_by_axis_microvolt_per_K": {"best conducting": {"300 K": [-449, -259, -98, -33], "600 K": [87, -283, -176, -68], "900 K": [104, 46, -209, -99]}, "second": {"300 K": [-443, -259, -105, -26], "600 K": [-162, -230, -182, -54], "900 K": [-74, -115, -196, -82]}, "third": {"300 K": [-441, -260, -108, -42], "600 K": [-145, -196, -194, -78], "900 K": [-64, -86, -179, -109]}}, "conductivity_over_relaxation_time_1e18_per_ohm_m_s": {"300 K": [0.12, 1.1, 8.9, 42], "600 K": [0.71, 1.1, 7.1, 39], "900 K": [3.0, 3.1, 6.2, 35]}, "conductivity_over_relaxation_time_by_axis_1e18_per_ohm_m_s": {"best conducting": {"300 K": [0.16, 1.6, 13, 53], "600 K": [0.9, 1.4, 9.7, 50], "900 K": [3.8, 3.7, 8.2, 46]}, "second": {"300 K": [0.13, 1.2, 9.8, 45], "600 K": [0.8, 1.2, 7.9, 41], "900 K": [3.3, 3.5, 6.7, 36]}, "third": {"300 K": [0.059, 0.56, 4.4, 28], "600 K": [0.42, 0.63, 3.8, 26], "900 K": [1.9, 2.0, 3.8, 24]}}, "undoped_seebeck_coefficient_microvolt_per_K": {"300 K": -81, "600 K": -15, "900 K": 8}, "undoped_seebeck_coefficient_with_scattering_by_density_of_states_microvolt_per_K": {"300 K": -144, "600 K": -95, "900 K": -52}, "undoped_seebeck_coefficient_by_axis_microvolt_per_K": {"best conducting": {"300 K": 178, "600 K": 133, "900 K": 109}, "second": {"300 K": -312, "600 K": -130, "900 K": -69}, "third": {"300 K": -307, "600 K": -130, "900 K": -61}}, "undoped_conductivity_over_relaxation_time_1e18_per_ohm_m_s": {"300 K": 0.015, "600 K": 0.7, "900 K": 3.0}, "undoped_conductivity_over_relaxation_time_by_axis_1e18_per_ohm_m_s": {"best conducting": {"300 K": 0.022, "600 K": 0.91, "900 K": 3.8}, "second": {"300 K": 0.017, "600 K": 0.77, "900 K": 3.3}, "third": {"300 K": 0.0077, "600 K": 0.4, "900 K": 1.9}}, "undoped_carriers_of_each_sign_per_cm3": {"300 K": 7.7e+16, "600 K": 4.6e+18, "900 K": 2.6e+19}, "fermi_level_above_the_conduction_band_bottom_eV": {"300 K": [-0.07, -0.01, 0.08, 0.28], "600 K": [-0.13, -0.08, 0.05, 0.26], "900 K": [-0.13, -0.11, -0.01, 0.24]}, "conductivity_mass_in_electron_masses": {"300 K": [0.24, 0.25, 0.32, 0.67], "600 K": [0.34, 0.35, 0.4, 0.72], "900 K": [0.47, 0.47, 0.51, 0.8]}, "seebeck_mass_in_electron_masses": {"300 K": [0.72, 0.73, 0.79, 1.1], "600 K": [0.84, 0.84, 0.89, 1.1], "900 K": [0.96, 0.96, 0.99, 1.1]}, "highest_power_factor_over_relaxation_time_1e10_W_per_m_K2_s": {"300 K": 10, "600 K": 25, "900 K": 38}, "doping_at_that_power_factor_per_cm3": {"300 K": 5e+19, "600 K": 2e+20, "900 K": 4e+20}, "seebeck_coefficient_at_that_power_factor_microvolt_per_K": {"300 K": -146, "600 K": -146, "900 K": -143}, "gap_of_these_bands_eV": 0.28}, "ground_state": {"method": "r²SCAN+rVV10", "program": "dft", "energy_above_hull_meV_per_atom": 78, "magnetic_order": "none"}, "notes_on_the_results": {"notes": ["The undoped crystal's own electrons and holes change the coefficient by 10 μV/K or more up to 10¹⁹ per cm³ at 600 K and up to 10²⁰ at 900 K, and the second set's often at heavier doping and lower temperature too. Those values, of which some even have their sign reversed, hang on the gap, and on giving electrons and holes the same relaxation time. r²SCAN usually makes a gap too narrow. HSE06 gives these bands a gap of 0.42 eV.", "The bands have a gap of 0.28 eV, against a gap of 0.61 eV without spin–orbit coupling.", "Within 0.3 eV of their bottom, the conduction bands have minima at a point near k = (0.81, 0.25, 0.17) (4 valleys), at the zone-boundary point k = (0.5, 0.5, −0.5) (2 valleys, 0.13 eV higher), at a point near k = (0.75, 0, −0.19) (2 valleys, 0.27 eV higher) and at a point near k = (0, 0.5, 0) (2 valleys, 0.28 eV higher). Here k is in the reciprocal axes of the conventional cell. Valleys with a barrier of under 15 meV between them count as one. Where two bands cross, the interpolation can make the crossing look like a valley.", "The sums count the calculated bands' states within 1.2 eV of the band edges, with BoltzTraP2's limit on the Fermi function's argument (fd._FD_XMAX) set to 60. For the second set, our script finds the mean squared velocity at each energy in bins of 0.005 meV, on up to eight randomly shifted k-meshes.", "BoltzTraP2 interpolated the bands from 3,246 k-points that symmetry leaves distinct, and misses further points near the edges by about 1 meV. The crystal's lattice planes lie up to 9.1 Å apart, so each k-point near a band edge was put on a line of 16 across the zone, at right angles to those planes. As a check, the sums were repeated with lines of half as many, and with a Fourier series that is smoother from one line to the next, and on a coarser mesh of the interpolated bands, each time with other random shifts. That changes the given tables of Seebeck coefficients and conductivities by 2% or less, with a coefficient's size taken as at least 86 μV/K and at most 500.", "The undoped values hang on the gap, and the coefficient above all on the assumption that electrons and holes have the same relaxation time. At 900 K the two sets disagree even in its sign, so the bands alone don't settle it. At 300 K they hold only for a perfect crystal, since a real one's defects can outnumber so few carriers."]}, "run_times": {"this_property": ["r²SCAN single point, 2 runs (10 atoms): 8 s (30 k-points) and 19 s (120 k-points) on 4 vCPUs (AMD EPYC).", "r²SCAN single point with band energies, 3 runs (10 atoms, 72 k-points): from 9 s (bands at 44 k-points) to 14 s (bands at 130 k-points) on 16 vCPUs (AMD EPYC), summing to 32 s.", "r²SCAN single point with band energies (10 atoms, 72 k-points, bands at 21 k-points): 14 s on 4 vCPUs (AMD EPYC).", "r²SCAN+SOC single point with band energies, 6 runs (10 atoms, 63 k-points): from 24 s (bands at 39 k-points) to 1.7 min (bands at 132 k-points) on 16 vCPUs, summing to 6.3 min.", "r²SCAN+SOC single point with band energies, 11 runs (10 atoms, 63 k-points): from 1.8 min to 9.9 min (both of those: bands at 230 k-points) on 16 vCPUs (Intel Xeon), summing to 43 min.", "BoltzTraP2, band interpolation and Boltzmann transport, 2 runs (10 atoms, 9 bands, 3,246 irreducible k-points): 2.9 to 4.1 min each on 16 vCPUs (AMD EPYC).", "BoltzTraP2, band interpolation and Boltzmann transport, 2 runs (10 atoms, 9 bands): 90 s (3,246 irreducible k-points) and 1.9 min (2,292 irreducible k-points) on 4 vCPUs.", "BoltzTraP2, band interpolation and search for valleys (10 atoms, 9 bands, 721 irreducible k-points): 18 s on 4 vCPUs (Intel Xeon).", "Together these used 16 vCPU-hours."]}}